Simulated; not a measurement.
{"material": "amorphous SiO₂/largely crystalline HfO₂ with an oxide layer of 75% Ga and 25% Eu", "family": "dipole layers between amorphous silica and largely crystalline hafnia", "design": {"dopant": "Eu", "codopant": "Ga", "share": 75}, "added_cations_1e14_per_cm2": {"Eu": 1.81, "Ga": 5.44}, "method": "Learned potentials made this structure. NEP89 quenched the two films, and PET-MAD relaxed them, and then, with every mass set to 25 u, melted the middle of the stack at 5000 K, held it at 3200 K for 4.5 ps, cooled it to 1400 K in 9 ps and then to 100 K, and relaxed it. r²SCAN in VASP at 420 eV (PAW, Γ point, dipole correction) then relaxed it for up to 12 steps, towards 0.12 eV/Å. Atoms tagged 0 stayed where the potentials put them, and those tagged 2 moved as one body. A threshold shift is the vacuum step of a blank, which is the same stack with a layer of HfO₂, less this stack's. The learned potential is poor for open 4f shells, so it melted Y in place of Eu, and only the DFT relaxation tells the two apart. There Eu is trivalent, with its 4f electrons held in the core, so their levels are left out of the gap. Our DFT code has no PAW file of Eu, Gd or Yb with 4f in the core, so VASP calculated these cells. The undoped ones are our DFT code's.", "check_against_measurements": "This method missed its check: for six elements, differences between mean shifts were 0.32 V off, where 0.25 was allowed and predicting no change gives 0.44. That supports a large change's direction, and not its size. The other quantities are unchecked. No measured shift was compared for Eu. No measured shift was compared for Ga.", "limits": "There is no silicon channel, gate metal or fixed charge, and the layer was put at the interface by hand. The potentials have no explicit long-range electrostatics. PET-MAD's energies favour large dipoles more than r²SCAN's do, so it probably exaggerates differences between layers. The slab's free faces can set its gap. The melt's height is fixed by an assumed volume for each oxide, which the added thickness mostly repeats.", "note": "This is one small glass. Its step scatters from glass to glass by 0.6 to 1.2 V, depending on the layer, so only the mean of many is a prediction. A state's shares are of its weight inside VASP's PAW spheres, and another division would give other shares.", "zero_of_the_shifts": "The blank only adds HfO₂ to HfO₂, which should shift nothing, yet its vacuum step lies 0.26 ± 0.05 V from that of the stack with no layer, for an unknown cause. So the zero of these shifts is unsure by about that much, and those from the blank were mostly more negative than the measured ones. This layer's mean shift is negative from the blank and positive from the stack with no layer, so the calculation doesn't show which way it moves a threshold.", "threshold_shift_of_all_cells_V": {"mean": -0.096, "standard_error": 0.076, "cells": 128, "mean_from_the_stack_with_no_layer": 0.169}, "r2SCAN": {"vacuum_step_hafnia_less_silica_eV": -2.437, "slab_gap_eV": 3.869, "highest_filled_state_shares": {"O": 0.95, "Si": 0.0, "Hf": 0.0, "Ga": 0.0, "Eu": 0.04}, "lowest_empty_state_shares": {"O": 0.15, "Si": 0.0, "Hf": 0.8, "Ga": 0.05, "Eu": 0.0}, "threshold_shift_V": 0.051, "largest_force_left_eV_per_angstrom": 0.171, "dopants": {"Eu": {"effective_coordination_number": 4.79, "oxygen_bond_angstrom": 2.274, "share_of_its_oxygens_on_Si": 0.3, "share_of_its_oxygens_on_Hf": 0.8}, "Ga": {"effective_coordination_number": 4.53, "oxygen_bond_angstrom": 1.931, "share_of_its_oxygens_on_Si": 0.24, "share_of_its_oxygens_on_Hf": 0.84}}, "Si_O_Si_bridges": 42, "oxygens_on_one_Si": 12, "O_O_bonds": 0}, "structure_from_the_learned_potentials": {"cell_angstrom": [10.5, 10.5, 29.0], "elements": "O Si Si Si O O O Si O O O Si Si O Si O Si Si Si O Si O O Si O O O Si Si O O O O O Si O O Si O O Si O O O O Si O O Si O O O O Si O Si O O O Si Si O O Si O O O O O O O O Hf O O Hf O O O O Hf O O Hf Hf O Hf O O O Hf O Hf O O O O O Hf O Hf O O O Hf O O Hf O O Hf Hf O O Hf O O O O Hf Hf O O O O Hf O Hf O O Hf O O O Hf O O O Hf O Hf O O Hf O O O O O Ga Ga Ga Ga O O Ga O O O O O Eu Ga Eu", "tags": "11100011111001000110111001011001110001011000001100101011000001110010000121212211121221122211111221212111221211112122221122111122221211222222112111111111111111111111", "positions_angstrom": [[3.5, 3.551, 14.405], [3.549, 4.599, 11.474], [6.448, 7.21, 9.43], [1.159, 3.825, 6.202], [6.919, 7.622, 6.217], [6.469, 1.469, 6.439], [10.441, 4.146, 10.154], [0.605, 3.978, 11.635], [10.375, 2.64, 12.291], [8.014, 1.158, 11.471], [3.94, 9.858, 11.425], [8.874, 3.632, 6.527], [10.361, 4.846, 8.702], [5.059, 9.304, 15.953], [3.841, 4.795, 6.006], [1.033, 4.197, 7.788], [7.846, 0.888, 7.116], [7.124, 1.424, 10.1], [4.783, 9.783, 10.072], [4.77, 3.497, 5.606], [6.55, 4.405, 11.228], [10.154, 0.972, 10.303], [5.653, 9.463, 13.384], [8.081, 8.376, 7.101], [1.217, 0.791, 8.438], [7.554, 4.26, 12.484], [1.856, 8.238, 7.619], [6.336, 9.266, 14.839], [0.666, 10.368, 9.715], [8.982, 2.022, 6.82], [10.392, 9.069, 9.071], [5.086, 4.365, 12.004], [5.56, 8.354, 10.165], [8.701, 2.687, 14.268], [2.26, 1.358, 7.336], [3.602, 4.779, 7.605], [3.718, 9.927, 8.829], [9.609, 1.235, 11.776], [2.317, 4.683, 5.413], [6.831, 3.053, 10.289], [4.564, 2.358, 14.384], [7.567, 8.204, 8.661], [1.594, 2.268, 6.187], [10.159, 4.002, 5.576], [4.715, 6.122, 5.684], [6.066, 3.047, 6.49], [3.079, 6.096, 11.852], [5.731, 0.601, 10.152], [0.318, 7.854, 8.095], [0.245, 6.421, 8.868], [1.405, 9.789, 11.05], [8.157, 9.908, 6.56], [10.171, 0.308, 13.022], [4.162, 3.597, 8.547], [0.318, 5.257, 12.549], [7.448, 3.666, 14.022], [7.372, 3.883, 5.965], [3.384, 2.216, 8.148], [7.768, 0.681, 8.702], [3.17, 9.232, 7.453], [5.41, 7.195, 6.694], [3.894, 4.212, 9.95], [6.759, 5.872, 10.391], [4.288, 10.182, 12.937], [5.585, 6.609, 8.209], [2.811, 0.039, 6.559], [4.306, 1.54, 15.833], [9.612, 7.793, 6.974], [8.996, 4.578, 7.85], [4.389, 8.449, 6.762], [5.712, 3.369, 8.062], [1.993, 8.799, 16.668], [4.002, 0.22, 23.158], [1.896, 0.531, 17.721], [5.475, 0.221, 21.773], [0.508, 2.073, 17.844], [2.71, 8.977, 23.53], [7.995, 7.219, 21.579], [4.47, 4.255, 17.04], [0.943, 3.187, 15.883], [2.717, 4.377, 16.075], [7.998, 3.72, 21.58], [6.101, 2.79, 14.321], [4.003, 3.72, 23.161], [6.587, 5.473, 22.065], [3.988, 5.429, 19.456], [1.083, 7.292, 15.767], [5.47, 7.221, 21.771], [10.403, 1.97, 23.581], [10.403, 8.971, 23.584], [2.98, 0.59, 19.514], [0.659, 7.333, 18.603], [8.022, 3.835, 19.456], [4.503, 0.139, 18.24], [6.588, 8.937, 19.897], [2.749, 0.221, 21.572], [5.15, 8.969, 23.586], [1.862, 9.171, 19.828], [9.254, 3.72, 23.161], [4.082, 2.365, 19.383], [1.336, 5.475, 22.059], [1.524, 1.946, 19.921], [9.907, 0.611, 18.839], [6.551, 6.989, 17.881], [1.34, 1.972, 22.058], [0.218, 7.224, 21.768], [1.54, 0.659, 14.867], [6.59, 1.97, 22.066], [6.777, 3.976, 17.958], [7.234, 1.924, 19.771], [5.628, 9.009, 17.968], [0.345, 9.302, 18.306], [5.474, 3.721, 21.774], [1.902, 3.681, 18.022], [1.339, 8.973, 22.057], [0.224, 0.222, 21.767], [10.401, 5.472, 23.584], [5.148, 5.472, 23.587], [4.132, 7.973, 18.6], [0.376, 5.316, 18.174], [9.252, 7.221, 23.161], [8.001, 0.214, 21.58], [1.471, 5.347, 19.972], [6.777, 5.473, 20.022], [2.186, 6.082, 17.241], [10.492, 1.97, 14.608], [2.747, 3.723, 21.577], [9.257, 0.218, 23.16], [7.961, 5.473, 23.534], [7.963, 1.973, 23.536], [2.995, 10.364, 15.889], [2.707, 5.477, 23.53], [7.124, 7.91, 15.07], [9.152, 8.85, 19.45], [6.588, 8.971, 22.064], [2.743, 7.23, 21.575], [0.222, 3.723, 21.768], [2.711, 1.974, 23.529], [3.999, 7.222, 23.159], [5.151, 1.97, 23.587], [2.607, 7.089, 19.354], [7.333, 10.402, 17.812], [7.961, 8.97, 23.537], [7.876, 7.296, 19.547], [3.037, 9.569, 13.8], [2.208, 5.946, 14.763], [7.452, 4.855, 15.072], [7.355, 10.499, 15.08], [9.773, 1.222, 16.34], [1.244, 9.645, 12.903], [8.58, 10.291, 16.379], [5.453, 5.344, 18.311], [8.184, 0.157, 19.54], [4.302, 1.282, 13.194], [0.922, 7.955, 13.694], [1.697, 6.352, 12.999], [9.797, 3.492, 18.584], [8.958, 5.806, 18.756], [9.743, 8.822, 16.6], [2.213, 3.645, 11.703], [10.2, 5.97, 16.318], [8.035, 6.414, 16.193], [2.941, 3.845, 19.635], [5.485, 2.171, 17.701]]}, "structure_after_r2SCAN": {"cell_angstrom": [10.5, 10.5, 29.0], "elements": "O Si Si Si O O O Si O O O Si Si O Si O Si Si Si O Si O O Si O O O Si Si O O O O O Si O O Si O O Si O O O O Si O O Si O O O O Si O Si O O O Si Si O O Si O O O O O O O O Hf O O Hf O O O O Hf O O Hf Hf O Hf O O O Hf O Hf O O O O O Hf O Hf O O O Hf O O Hf O O Hf Hf O O Hf O O O O Hf Hf O O O O Hf O Hf O O Hf O O O Hf O O O Hf O Hf O O Hf O O O O O Ga Ga Ga Ga O O Ga O O O O O Eu Ga Eu", "tags": "11100011111001000110111001011001110001011000001100101011000001110010000121212211121221122211111221212111221211112122221122111122221211222222112111111111111111111111", "positions_angstrom": [[3.517, 3.846, 14.2], [3.504, 4.646, 11.462], [6.437, 7.239, 9.422], [1.159, 3.825, 6.202], [6.919, 7.622, 6.217], [6.469, 1.469, 6.439], [10.396, 4.168, 10.153], [0.551, 4.075, 11.629], [10.259, 2.744, 12.263], [7.913, 1.243, 11.426], [3.919, 9.943, 11.397], [8.874, 3.632, 6.527], [10.361, 4.846, 8.702], [5.022, 9.791, 15.798], [3.841, 4.795, 6.006], [1.033, 4.197, 7.788], [7.846, 0.888, 7.116], [7.066, 1.475, 10.034], [4.774, 9.813, 10.051], [4.77, 3.497, 5.606], [6.514, 4.442, 11.151], [10.077, 1.031, 10.257], [5.753, 9.662, 13.249], [8.081, 8.376, 7.101], [1.217, 0.791, 8.438], [7.556, 4.224, 12.366], [1.856, 8.238, 7.619], [6.351, 9.677, 14.748], [0.618, 10.412, 9.715], [8.982, 2.022, 6.82], [10.392, 9.069, 9.071], [5.065, 4.432, 11.965], [5.557, 8.392, 10.162], [8.708, 3.172, 14.459], [2.26, 1.358, 7.336], [3.602, 4.779, 7.605], [3.718, 9.927, 8.829], [9.496, 1.322, 11.708], [2.317, 4.683, 5.413], [6.771, 3.099, 10.214], [4.523, 2.603, 14.27], [7.567, 8.204, 8.661], [1.594, 2.268, 6.187], [10.159, 4.002, 5.576], [4.715, 6.122, 5.684], [6.066, 3.047, 6.49], [3.03, 6.164, 11.759], [5.683, 0.652, 10.089], [0.318, 7.854, 8.095], [0.245, 6.421, 8.868], [1.342, 9.949, 11.11], [8.157, 9.908, 6.56], [9.937, 0.453, 13.013], [4.162, 3.597, 8.547], [0.276, 5.388, 12.505], [7.367, 3.93, 13.966], [7.372, 3.883, 5.965], [3.384, 2.216, 8.148], [7.768, 0.681, 8.702], [3.17, 9.232, 7.453], [5.41, 7.195, 6.694], [3.842, 4.175, 9.958], [6.756, 5.915, 10.379], [4.326, 10.32, 12.873], [5.585, 6.609, 8.209], [2.811, 0.039, 6.559], [4.098, 1.886, 15.735], [9.612, 7.793, 6.974], [8.996, 4.578, 7.85], [4.389, 8.449, 6.762], [5.712, 3.369, 8.062], [1.972, 9.122, 16.505], [3.967, 0.584, 22.936], [1.898, 0.864, 17.522], [5.439, 0.585, 21.552], [0.498, 2.379, 17.656], [2.674, 9.342, 23.309], [7.959, 7.583, 21.357], [4.443, 4.584, 16.875], [1.052, 3.284, 15.654], [2.705, 4.636, 15.884], [7.962, 4.084, 21.358], [6.085, 2.973, 14.386], [3.967, 4.085, 22.939], [6.551, 5.837, 21.843], [3.94, 5.782, 19.288], [1.059, 7.571, 15.668], [5.434, 7.586, 21.549], [10.368, 2.334, 23.36], [10.367, 9.336, 23.362], [2.954, 0.934, 19.3], [0.633, 7.665, 18.346], [8.009, 4.2, 19.24], [4.56, 0.445, 18.207], [6.554, 9.267, 19.704], [2.713, 0.586, 21.351], [5.115, 9.333, 23.365], [1.828, 9.51, 19.614], [9.219, 4.084, 22.94], [4.032, 2.713, 19.144], [1.3, 5.839, 21.838], [1.5, 2.318, 19.713], [9.916, 0.935, 18.685], [6.497, 7.317, 17.762], [1.304, 2.337, 21.836], [0.183, 7.588, 21.547], [1.475, 0.75, 14.447], [6.554, 2.335, 21.845], [6.824, 4.404, 17.697], [7.214, 2.302, 19.529], [5.625, 9.329, 17.779], [0.332, 9.634, 18.099], [5.439, 4.086, 21.552], [1.833, 4.018, 17.808], [1.303, 9.337, 21.835], [0.188, 0.586, 21.546], [10.365, 5.836, 23.362], [5.112, 5.836, 23.365], [4.082, 8.298, 18.3], [0.347, 5.626, 18.006], [9.217, 7.585, 22.939], [7.965, 0.579, 21.359], [1.432, 5.71, 19.774], [6.732, 5.805, 19.822], [2.174, 6.377, 17.093], [10.411, 2.19, 14.45], [2.711, 4.087, 21.355], [9.222, 0.583, 22.938], [7.925, 5.837, 23.313], [7.928, 2.337, 23.314], [2.971, 10.616, 15.666], [2.671, 5.841, 23.308], [7.144, 8.406, 15.292], [9.122, 9.168, 19.217], [6.552, 9.335, 21.842], [2.707, 7.594, 21.353], [0.186, 4.087, 21.547], [2.675, 2.338, 23.308], [3.964, 7.587, 22.937], [5.115, 2.335, 23.365], [2.58, 7.43, 19.103], [7.328, 10.708, 17.622], [7.925, 9.334, 23.315], [7.846, 7.64, 19.352], [3.167, 9.673, 13.815], [2.165, 6.183, 14.654], [7.114, 5.321, 14.703], [7.351, 10.936, 14.905], [9.838, 1.383, 16.184], [1.174, 9.953, 12.979], [8.57, 10.5, 16.179], [5.403, 5.693, 18.136], [8.185, 0.497, 19.335], [4.322, 1.433, 13.152], [0.918, 8.174, 13.635], [1.648, 6.546, 12.888], [9.74, 3.807, 18.317], [8.958, 6.133, 18.644], [9.784, 9.075, 16.401], [2.147, 3.709, 11.721], [10.185, 6.188, 16.152], [7.973, 6.583, 16.082], [2.893, 4.182, 19.42], [5.541, 2.474, 17.479]]}, "run_times": ["melt and quench of 2 cells with the learned potential PET-MAD, 64 runs (164 atoms): 3,142 to 5,667 s each on 4 vCPUs (AMD EPYC).", "r²SCAN relaxation in VASP, 128 runs (164 atoms): 1,102 to 7,473 s each on 16 vCPUs (AMD EPYC, Intel Xeon).", "HSE06 single point in VASP, 4 runs (164 atoms): 1,458 to 1,995 s each on 16 vCPUs (AMD EPYC, Intel Xeon)."]}